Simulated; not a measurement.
{"formula": "Sr5As3H", "space_group": "P6_3/mcm", "property": "Bader charges", "method": {"name": "r²SCAN+rVV10, with Bader's analysis of the density", "program": "our DFT code", "known_error": "In our tests on over 100 crystals, our DFT code's and VASP's mean charges of an element differed by 0.01 e in the median, and by about 0.3 e at most, in perchlorates, where our DFT code's match a calculation with all the electrons."}, "notes": ["A Bader charge is not an oxidation state: in a salt it's usually smaller, and in an alloy it also counts how the atoms share the space.", "Our own script averages the atoms' charges, and gives any maximum of the density on a bond between two like atoms of a non-metal or metalloid to those atoms."], "caution": "The crystal's structure or ground state is in some doubt; see the notes after the results.", "structure": {"cell": {"a": 8.932, "c": 7.053}, "sites": [["Sr", "4d", "1/3", "2/3", 0], ["Sr", "6g", 0.249, 0, 0.25], ["As", "6g", 0.6083, 0, 0.25], ["H", "2b", 0, 0, 0]], "relaxed_in": "r²SCAN+rVV10", "starting_structure": "a measured one from the Crystallography Open Database"}, "values": {"mean_charges_e": {"Sr": 1.37, "As": -2.02, "H": -0.8}, "mean_basin_volumes_Å3": {"Sr": 20.4, "As": 42.1, "H": 15.5}}, "ground_state": {"method": "r²SCAN+rVV10", "program": "our DFT code", "energy_above_hull_meV_per_atom": 0, "magnetic_order": "none"}, "notes_on_the_results": {"notes": ["The remaining notes are on the crystal's structure and ground state.", "At its size, the gap in r²SCAN+rVV10 is typically 20 to 40% too narrow, by our tests, and can be under half the real one."]}, "run_times": {"this_property": ["Our DFT code, r²SCAN+rVV10 single point with Bader charges (18 atoms, 150 k-points): 13 s on 16 vCPUs (AMD EPYC)."]}}